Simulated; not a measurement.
{"property": "adsorption energy", "adsorbate": "MeSH", "adsorbate_name": "methanethiol", "adsorbate_formula": "CH4S", "surface": "bare Ir(111)", "series": ["Adsorption of H2S and the thiols, RSH, on bare Ir(111), changing the group R", "Adsorption of MeSH on the close-packed faces of bare metals, changing the metal"], "definition": "The energy of the slab with one adsorbate, less those of the relaxed clean slab and the free adsorbate, so that a negative one means binding. It has no zero-point, thermal or spin–orbit term.", "method": "Plane-wave PAW DFT, with a dipole correction and Gaussian smearing of 0.2 eV, extrapolated to none. r²SCAN+rVV10 relaxed the slabs at a cutoff of 570 eV with a shifted 2×2 mesh, and their energies are single points with a shifted 3×3 mesh. rev-vdW-DF2, vdW-DF2 and RPBE each relaxed the lowest structure and its references again, with no search of its own (so a looser form may be lower in it) and with the slab scaled to its own lattice, at 510 eV (570 for vdW-DF2). The free adsorbate is in a box, at Γ with 0.01 eV of smearing. The DFT code's cutoffs are the middle of a smooth edge, and its single points have its search for lower electronic states. The slab's runs have no spin.", "slab": "The slab was cut from the bulk crystal, with 4 atomic layers. The lowest 2 are held at the bulk's places. Its cell has 64 Ir, and one adsorbate on one side, which is 0.98 per nm².", "search": "The learned potential PET-MAD with D3 and another learned potential proposed poses from 208 starts and 48 further moves. DFT took a few steps in 10 trials, and went on to relax 3. The search was for the whole molecule, and didn't look for its reactions, whose products may lie much lower. Starts were put in contact, so a barrier may lie between the gas and a structure here.", "known_errors": "Against 16 measured energies of NH₃ and small organic molecules on Cu, Ag, Au and Pt, r²SCAN+rVV10 failed our check. It missed them by 0.22 eV on average (31% of their mean), always binding too strongly, and changes between like cases by 0.22 eV (42%). The other methods' errors in the energies were 11% in rev-vdW-DF2, 34% in vdW-DF2 and 55% in RPBE (4 cases). Against the RPA on its own structures, on Cu, Ru, Mo and TiN, r²SCAN+rVV10 bound molecules more strongly by 0.42 eV on average (44%, in 38 cases), and atoms and radicals by 0.45 eV (12%, in 17). rev-vdW-DF2 did so by 21% and 13%. In 70 random cases, two searches that were at least as thorough as this one differed by over 0.05 eV in five (by up to 1.2 eV, or about 50%), and in a sixth only one of them found a minimum with the molecule whole. So a lower structure is missed in a few per cent or more. In 25 cases, 1.3 to 2 times the area moved the energy by 0.02 eV on average (1%), and 0.19 at most. On ten metallic faces two more held layers moved CO's and O's energies by 0.06 eV on average (2%), and by 0.13 at most. ", "adsorption_energy_eV": {"r²SCAN+rVV10": -1.61, "rev-vdW-DF2": -1.42}, "log10_of_the_desorption_rate_per_s": {"about": "Only an estimate, which takes the binding energy for the barrier. Its prefactor of 1e15 per second is assumed, and could be off by two or three powers of ten. Each 0.1 eV of error in the energy is about another, and r²SCAN+rVV10 mostly binds too strongly, so the true rate is probably higher, and may lie outside the range. A reaction may come first.", "150 °C": {"r²SCAN+rVV10": -4, "range_over_the_functionals": [-4, 7]}, "300 °C": {"r²SCAN+rVV10": 1, "range_over_the_functionals": [1, 9]}}, "in_r²SCAN+rVV10": {"geometry": {"about": "A bond here is a distance within 0.4 Å of the sum of two covalent radii, or 0.3 Å with H.", "binding": "Its S is bonded to 1 Ir of the surface.", "bonds_to_the_surface": {"adsorbate S (which had bonds to 1 C and 1 H) to surface Ir": {"ang": [2.31], "bond_index_ICOBI": [0.51]}}, "height_of_its_lowest_S_over_the_outermost_Ir_ang": 2.42, "its_most_changed_bonds_free_and_adsorbed_ang": {"S–H": [[1.342, 1.353]], "C–H": [[1.087, 1.09], [1.088, 1.091], [1.088, 1.089]], "S–C": [[1.813, 1.815]]}, "angles_free_and_adsorbed_deg": {"at its bonded S": [[97.0], [95.7]]}, "largest_move_in_the_slab_but_for_H_ang": {"Ir": 0.12}, "shortest_distance_to_its_periodic_images_ang": 7.59}, "parts_of_the_energy_eV": {"straining_the_slab": 0.11, "straining_the_adsorbate": 0.01, "joining_the_two_in_those_shapes": -1.73}, "rVV10's_term_within_the_whole_eV": -0.35, "bader_charges_e": {"net_on_the_adsorbate's_atoms": 0.24, "at_its_closest_bonds_before_and_after": {"adsorbate S (which had bonds to 1 C and 1 H)": [0.02, 0.15], "surface Ir": [-0.07, 0.0]}}, "dipole_of_the_free_adsorbate_debye": 1.59, "work_function_clean_and_covered_eV": [5.63, 4.58], "d_band_centre_of_the_clean_site_from_the_fermi_level_eV": {"Ir": -2.32}, "vibrations": {"about": "Harmonic and unscaled. The slab is fixed but for atoms bonded to the adsorbate (unless 6.5 or more times as heavy as their partner), so some modes are partly the slab's. The zero-point change is with all of it fixed. The adsorbed list has only modes with over 12% of their kinetic energy on the adsorbate. Modes against the surface are rough, and those under 100 cm⁻¹ aren't listed.", "free_per_cm": [3139, 3135, 3045, 2685, 1483, 1469, 1348, 1098, 976, 801, 710, 241], "adsorbed_per_cm": [3133, 3112, 3008, 2561, 1440, 1435, 1322, 1070, 958, 803, 686, 628, 294, 229, 201, 105], "change_of_zero_point_energy_on_adsorption_eV": 0.06}, "other_relaxed_structures": [{"binding": "Its S is bonded to 2 Ir of the surface.", "closest_bonds": ["adsorbate S (which had bonds to 1 C and 1 H) to surface Ir, 2.26 Å", "adsorbate S (which had bonds to 1 C and 1 H) to surface Ir, 2.26 Å"], "energy_from_the_same_zero_eV": -1.49}], "structure": {"about": "In Å, from the slab's nearest atom, with z along the outward normal.", "cell_ang": [[10.844, 0.0, 0.0], [-5.422, 9.391, 0.0], [0.0, 0.0, 28.0]], "adsorbate": ["C 1.17 0.90 3.08", "S -0.11 -0.12 2.30", "H 0.99 0.92 4.15", "H 2.13 0.42 2.86", "H 1.17 1.90 2.65", "H -1.14 0.70 2.61"], "nearest_atoms_of_the_slab": ["Ir 0.00 0.00 0.00", "Ir 1.36 2.37 -0.13", "Ir 2.73 0.00 -0.13", "Ir -1.37 2.37 -0.12", "Ir -2.74 -0.01 -0.13", "Ir -1.38 -2.37 -0.13", "Ir 1.37 -2.37 -0.12", "Ir 4.06 2.35 -0.12", "Ir 0.00 4.70 -0.12", "Ir 2.71 4.69 -0.12"]}}, "as_the_other_functionals_relaxed_it": {"rev-vdW-DF2": {"lattice_longer_by_percent": 0.6, "bond_from_its_S_to_Ir_ang": 2.33}, "vdW-DF2": {"lattice_longer_by_percent": 4.0, "bond_from_its_S_to_Ir_ang": 2.42}, "RPBE": {"lattice_longer_by_percent": 1.4, "bond_from_its_S_to_Ir_ang": 2.35}}, "orbital_levels_from_the_vacuum_eV": {"about": "An empty level within 1.2 eV of the vacuum is left out.", "r²SCAN+rVV10": {"free_adsorbate": {"highest_filled": -5.79}}}, "runs_below": "They are those on the slab with its adsorbate, and any that ran out of memory. The references' had like inputs, and are left out with their warnings. The first steps were stopped after six on purpose, which the DFT code can call a failure.", "run_times": ["relaxations with a learned potential, and not DFT (70 atoms): 16 s on one shared H100.", "search for poses with the learned potential PET-MAD-S 1.6.0 and D3 (70 atoms): 840 s on 16 vCPUs (AMD EPYC).", "r²SCAN+rVV10 first steps from several poses in the DFT code, 3 runs (70 atoms): 719 to 2,378 s each on 8 vCPUs (Intel Xeon).", "r²SCAN+rVV10 relaxation, 3 runs (70 atoms): 168 to 454 s each on 8 vCPUs (AMD EPYC, Intel Xeon).", "r²SCAN+rVV10 forces at displaced structures, for vibrations, in the DFT code (70 atoms): 3,269 s on 8 vCPUs (AMD EPYC).", "r²SCAN+rVV10 single point, 2 runs (70 atoms): 483 to 732 s each on 8 vCPUs (AMD EPYC).", "rev-vdW-DF2 relaxation (70 atoms): 99 s on 8 vCPUs (AMD EPYC).", "rev-vdW-DF2 single point (70 atoms): 438 s on 8 vCPUs (Intel Xeon).", "vdW-DF2 relaxation (70 atoms): 693 s on 8 vCPUs (AMD EPYC).", "vdW-DF2 single point (70 atoms): 226 s on 8 vCPUs (Intel Xeon).", "RPBE relaxation (70 atoms): 993 s on 8 vCPUs (Intel Xeon).", "RPBE single point (70 atoms): 90 s on 8 vCPUs (AMD EPYC)."]}